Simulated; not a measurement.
{"series": "OH replaced by Cl, on Si(100)-(2×1), with one OH and one H on each dimer, and every OH on the same side of the row", "what_changes": "the coverage", "about": "These values are gathered from the members' own records, and the series may have further members that aren't given here. A pair of members is compared in the methods that have both. The methods disagree on it if two put it in opposite orders, each by more than any stated margin, and it's otherwise too close to tell if one is within that margin. Signs are counted likewise. A percentage is null where the mean size is within the margin. Agreement between methods doesn't show that they're right.", "quantities": [{"quantity": "the mean energy of OH(surface) + HCl(g) → Cl(surface) + H₂O(g), in eV", "methods_and_checks": ["r²SCAN+rVV10, on the lowest structures that a search on learned potentials and DFT's relaxations found. A mean or a change counts from the starting surface. RPBE, rev-vdW-DF2 and HSE06 are single points on the r²SCAN+rVV10 structures and lattice, and of those only rev-vdW-DF2 has dispersion. The cell keeps the untreated lattice, so a modified layer can be strained. Energies have no zero-point, thermal or spin–orbit terms, and none is a barrier. Against measurements, r²SCAN+rVV10 overbound atoms on metals by a mean 12% of their bonds (28% for halogens), where RPBE erred by 5%, and its shifts of levels were off by 38%. Both missed our marks. No binding energy was checked on a semiconductor."], "members": [{"member": "0.8 per nm², or 1/8 for each (1×1) cell of the unreconstructed face", "note": "The added atoms lie on the surface, and break none of its back bonds.", "r²SCAN+rVV10": -0.2, "RPBE": -0.19, "rev-vdW-DF2": -0.21, "HSE06": -0.19}, {"member": "1.7 per nm², or 1/4 for each (1×1) cell of the unreconstructed face", "note": "The added atoms lie on the surface, and break none of its back bonds.", "r²SCAN+rVV10": -0.21, "RPBE": -0.2, "rev-vdW-DF2": -0.23, "HSE06": -0.21}, {"member": "2.5 per nm², or 3/8 for each (1×1) cell of the unreconstructed face", "note": "The added atoms lie on the surface, and break none of its back bonds.", "r²SCAN+rVV10": -0.19, "RPBE": -0.19, "rev-vdW-DF2": -0.21, "HSE06": -0.19}, {"member": "3.4 per nm², or 1/2 for each (1×1) cell of the unreconstructed face", "note": "The added atoms lie on the surface, and break none of its back bonds.", "r²SCAN+rVV10": -0.19, "RPBE": -0.18, "rev-vdW-DF2": -0.2, "HSE06": -0.18}], "agreement": {"margin": 0.03, "all methods": {"on_each_member's_sign": {"agree": 4, "disagree": 0}, "on_each_pair's_order": {"agree": 0, "disagree": 0, "too_close_to_tell": 6}}, "RPBE against r²SCAN+rVV10": {"on_each_member's_sign": {"agree": 4, "disagree": 0}, "on_each_pair's_order": {"agree": 0, "disagree": 0, "too_close_to_tell": 6}, "mean_difference": 0.0075, "mean_absolute_difference_as_percent_of_the_mean_size": 3.8, "mean_absolute_difference_in_changes_between_members_as_percent_of_their_mean_size": null}, "rev-vdW-DF2 against r²SCAN+rVV10": {"on_each_member's_sign": {"agree": 4, "disagree": 0}, "on_each_pair's_order": {"agree": 0, "disagree": 0, "too_close_to_tell": 6}, "mean_difference": -0.015, "mean_absolute_difference_as_percent_of_the_mean_size": 7.6, "mean_absolute_difference_in_changes_between_members_as_percent_of_their_mean_size": null}, "HSE06 against r²SCAN+rVV10": {"on_each_member's_sign": {"agree": 4, "disagree": 0}, "on_each_pair's_order": {"agree": 0, "disagree": 0, "too_close_to_tell": 6}, "mean_difference": 0.005, "mean_absolute_difference_as_percent_of_the_mean_size": 2.5, "mean_absolute_difference_in_changes_between_members_as_percent_of_their_mean_size": null}}}, {"quantity": "the rise of the vacuum level over the slab's inside, in eV", "methods_and_checks": ["r²SCAN+rVV10, on the lowest structures that a search on learned potentials and DFT's relaxations found. A mean or a change counts from the starting surface. RPBE, rev-vdW-DF2 and HSE06 are single points on the r²SCAN+rVV10 structures and lattice, and of those only rev-vdW-DF2 has dispersion. The cell keeps the untreated lattice, so a modified layer can be strained. Energies have no zero-point, thermal or spin–orbit terms, and none is a barrier. Against measurements, r²SCAN+rVV10 overbound atoms on metals by a mean 12% of their bonds (28% for halogens), where RPBE erred by 5%, and its shifts of levels were off by 38%. Both missed our marks. No binding energy was checked on a semiconductor."], "members": [{"member": "0.8 per nm², or 1/8 for each (1×1) cell of the unreconstructed face", "r²SCAN+rVV10": 0.39, "RPBE": 0.38, "rev-vdW-DF2": 0.37, "HSE06": 0.39}, {"member": "1.7 per nm², or 1/4 for each (1×1) cell of the unreconstructed face", "r²SCAN+rVV10": 0.62, "RPBE": 0.61, "rev-vdW-DF2": 0.6, "HSE06": 0.62}, {"member": "2.5 per nm², or 3/8 for each (1×1) cell of the unreconstructed face", "r²SCAN+rVV10": 0.76, "RPBE": 0.74, "rev-vdW-DF2": 0.73, "HSE06": 0.76}, {"member": "3.4 per nm², or 1/2 for each (1×1) cell of the unreconstructed face", "r²SCAN+rVV10": 0.97, "RPBE": 0.94, "rev-vdW-DF2": 0.93, "HSE06": 0.97}], "agreement": {"margin": 0.03, "all methods": {"on_each_member's_sign": {"agree": 4, "disagree": 0}, "on_each_pair's_order": {"agree": 6, "disagree": 0}}, "RPBE against r²SCAN+rVV10": {"on_each_member's_sign": {"agree": 4, "disagree": 0}, "on_each_pair's_order": {"agree": 6, "disagree": 0}, "mean_difference": -0.0175, "mean_absolute_difference_as_percent_of_the_mean_size": 2.6, "mean_absolute_difference_in_changes_between_members_as_percent_of_their_mean_size": 3.7}, "rev-vdW-DF2 against r²SCAN+rVV10": {"on_each_member's_sign": {"agree": 4, "disagree": 0}, "on_each_pair's_order": {"agree": 6, "disagree": 0}, "mean_difference": -0.0275, "mean_absolute_difference_as_percent_of_the_mean_size": 4.0, "mean_absolute_difference_in_changes_between_members_as_percent_of_their_mean_size": 3.7}, "HSE06 against r²SCAN+rVV10": {"on_each_member's_sign": {"agree": 4, "disagree": 0}, "on_each_pair's_order": {"agree": 6, "disagree": 0}, "mean_difference": 0.0, "mean_absolute_difference_as_percent_of_the_mean_size": 0.0, "mean_absolute_difference_in_changes_between_members_as_percent_of_their_mean_size": 0.0}}}, {"quantity": "the energy to take off SiCl(g), in eV", "methods_and_checks": ["r²SCAN+rVV10. Each value is one local removal from the lowest structure that a search found, with ligands from within 5 Å. What stays behind was only relaxed, so a value is an upper bound, and can jump by several eV between members with the atom that was within reach and how well its hole heals. All the methods share those structures, so their agreement doesn't make such a jump a trend in etching. None has been checked against a measurement. RPBE, rev-vdW-DF2 and HSE06 are single points on the r²SCAN+rVV10 structures and lattice, and of those only rev-vdW-DF2 has dispersion. The cell keeps the untreated lattice, so a modified layer can be strained. Energies have no zero-point, thermal or spin–orbit terms, and none is a barrier."], "members": [{"member": "0.8 per nm², or 1/8 for each (1×1) cell of the unreconstructed face", "note": "Bonds cut: 3 Si–Si. It had 1 of its 1 ligand already. For this product no atom was tried with its neighbours' ligands, which could cost less.", "r²SCAN+rVV10": 6.2, "RPBE": 5.22, "rev-vdW-DF2": 5.74, "HSE06": 6.07}, {"member": "1.7 per nm², or 1/4 for each (1×1) cell of the unreconstructed face", "note": "Bonds cut: 3 Si–Si. It had 1 of its 1 ligand already. For this product no atom was tried with its neighbours' ligands, which could cost less.", "r²SCAN+rVV10": 6.25, "RPBE": 5.19, "rev-vdW-DF2": 5.77, "HSE06": 6.09}, {"member": "2.5 per nm², or 3/8 for each (1×1) cell of the unreconstructed face", "note": "Bonds cut: 3 Si–Si. It had 1 of its 1 ligand already. For this product no atom was tried with its neighbours' ligands, which could cost less.", "r²SCAN+rVV10": 6.23, "RPBE": 5.15, "rev-vdW-DF2": 5.74, "HSE06": 6.06}, {"member": "3.4 per nm², or 1/2 for each (1×1) cell of the unreconstructed face", "note": "Bonds cut: 3 Si–Si. It had 1 of its 1 ligand already. For this product no atom was tried with its neighbours' ligands, which could cost less.", "r²SCAN+rVV10": 6.3, "RPBE": 5.23, "rev-vdW-DF2": 5.83, "HSE06": 6.12}], "agreement": {"margin": 0.03, "all methods": {"on_each_member's_sign": {"agree": 4, "disagree": 0}, "on_each_pair's_order": {"agree": 1, "disagree": 0, "too_close_to_tell": 5}}, "RPBE against r²SCAN+rVV10": {"on_each_member's_sign": {"agree": 4, "disagree": 0}, "on_each_pair's_order": {"agree": 2, "disagree": 0, "too_close_to_tell": 4}, "mean_difference": -1.05, "mean_absolute_difference_as_percent_of_the_mean_size": 16.8, "mean_absolute_difference_in_changes_between_members_as_percent_of_their_mean_size": 96.9}, "rev-vdW-DF2 against r²SCAN+rVV10": {"on_each_member's_sign": {"agree": 4, "disagree": 0}, "on_each_pair's_order": {"agree": 3, "disagree": 0, "too_close_to_tell": 3}, "mean_difference": -0.475, "mean_absolute_difference_as_percent_of_the_mean_size": 7.6, "mean_absolute_difference_in_changes_between_members_as_percent_of_their_mean_size": 31.3}, "HSE06 against r²SCAN+rVV10": {"on_each_member's_sign": {"agree": 4, "disagree": 0}, "on_each_pair's_order": {"agree": 2, "disagree": 0, "too_close_to_tell": 4}, "mean_difference": -0.16, "mean_absolute_difference_as_percent_of_the_mean_size": 2.6, "mean_absolute_difference_in_changes_between_members_as_percent_of_their_mean_size": 50.0}}}, {"quantity": "the energy to take off SiCl₂(g), in eV", "methods_and_checks": ["r²SCAN+rVV10. Each value is one local removal from the lowest structure that a search found, with ligands from within 5 Å. What stays behind was only relaxed, so a value is an upper bound, and can jump by several eV between members with the atom that was within reach and how well its hole heals. All the methods share those structures, so their agreement doesn't make such a jump a trend in etching. None has been checked against a measurement. RPBE, rev-vdW-DF2 and HSE06 are single points on the r²SCAN+rVV10 structures and lattice, and of those only rev-vdW-DF2 has dispersion. The cell keeps the untreated lattice, so a modified layer can be strained. Energies have no zero-point, thermal or spin–orbit terms, and none is a barrier."], "members": [{"member": "1.7 per nm², or 1/4 for each (1×1) cell of the unreconstructed face", "note": "Bonds cut: 3 Si–Si, 1 Si–O and 2 Si–Cl. It had none of its 2 ligands, and took 2 from other atoms. With the rest in its lowest known form it would be 5.80 eV in r²SCAN+rVV10.", "r²SCAN+rVV10": 6.06, "RPBE": 4.87, "rev-vdW-DF2": 5.39, "HSE06": 5.75}, {"member": "2.5 per nm², or 3/8 for each (1×1) cell of the unreconstructed face", "note": "Bonds cut: 3 Si–Si and 1 Si–Cl. It had 1 of its 2 ligands, and took 1 from other atoms.", "r²SCAN+rVV10": 5.69, "RPBE": 4.34, "rev-vdW-DF2": 5.04, "HSE06": 5.35}, {"member": "3.4 per nm², or 1/2 for each (1×1) cell of the unreconstructed face", "note": "Bonds cut: 3 Si–Si and 1 Si–Cl. It had 1 of its 2 ligands, and took 1 from other atoms.", "r²SCAN+rVV10": 5.72, "RPBE": 4.29, "rev-vdW-DF2": 4.99, "HSE06": 5.36}], "agreement": {"margin": 0.03, "all methods": {"on_each_member's_sign": {"agree": 3, "disagree": 0}, "on_each_pair's_order": {"agree": 2, "disagree": 0, "too_close_to_tell": 1}}, "RPBE against r²SCAN+rVV10": {"on_each_member's_sign": {"agree": 3, "disagree": 0}, "on_each_pair's_order": {"agree": 2, "disagree": 0, "too_close_to_tell": 1}, "mean_difference": -1.32, "mean_absolute_difference_as_percent_of_the_mean_size": 22.7, "mean_absolute_difference_in_changes_between_members_as_percent_of_their_mean_size": 64.9}, "rev-vdW-DF2 against r²SCAN+rVV10": {"on_each_member's_sign": {"agree": 3, "disagree": 0}, "on_each_pair's_order": {"agree": 2, "disagree": 0, "too_close_to_tell": 1}, "mean_difference": -0.683, "mean_absolute_difference_as_percent_of_the_mean_size": 11.7, "mean_absolute_difference_in_changes_between_members_as_percent_of_their_mean_size": 21.6}, "HSE06 against r²SCAN+rVV10": {"on_each_member's_sign": {"agree": 3, "disagree": 0}, "on_each_pair's_order": {"agree": 2, "disagree": 0, "too_close_to_tell": 1}, "mean_difference": -0.337, "mean_absolute_difference_as_percent_of_the_mean_size": 5.8, "mean_absolute_difference_in_changes_between_members_as_percent_of_their_mean_size": 13.5}}}]}